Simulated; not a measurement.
{"formula": "TiPd4Sn", "space_group": "C2/m", "property": "Bader charges", "method": {"name": "r²SCAN, with Bader's analysis of the density", "program": "our DFT code", "known_error": "In our tests on over 100 crystals, our DFT code's and VASP's mean charges of an element differed by 0.01 e in the median, and by about 0.3 e at most, in perchlorates, where our DFT code's match a calculation with all the electrons."}, "notes": ["A Bader charge is not an oxidation state: in a salt it's usually smaller, and in an alloy it also counts how the atoms share the space.", "Our own script averages the atoms' charges, and gives any maximum of the density on a bond between two like atoms of a non-metal or metalloid to those atoms.", "Electrons between the atoms, as in an electride, count as an atom's unless the density has a maximum there.", "The values leave out spin–orbit coupling."], "structure": {"cell": {"a": 9.063, "b": 3.742, "c": 5.906, "beta": 108.69}, "sites": [["Ti", "2a", 0, 0, 0], ["Pd", "4i", 0.3362, 0, 0.155], ["Pd", "4i", 0.3396, 0, 0.6788], ["Sn", "2c", 0, 0, 0.5]], "relaxed_in": "r²SCAN", "starting_structure": "a calculated one from the Alexandria database"}, "values": {"mean_charges_e": {"Ti": 1.55, "Pd": -0.52, "Sn": 0.53}, "mean_basin_volumes_Å3": {"Ti": 9.7, "Pd": 17.1, "Sn": 16.8}}, "ground_state": {"method": "r²SCAN", "program": "our DFT code", "energy_above_hull_meV_per_atom": 39, "magnetic_order": "none"}, "run_times": {"this_property": ["Our DFT code, r²SCAN single point with Bader charges (6 atoms, 972 k-points): 37 s on 4 vCPUs (AMD EPYC)."]}}